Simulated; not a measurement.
{"formula": "BiSbO3", "space_group": "R-3", "property": "Bader charges", "method": {"name": "r²SCAN+rVV10, with Bader's analysis of the density", "program": "our DFT code", "known_error": "In our tests on over 100 crystals, our DFT code's and VASP's mean charges of an element differed by 0.01 e in the median, and by about 0.3 e at most, in perchlorates, where our DFT code's match a calculation with all the electrons."}, "notes": ["A Bader charge is not an oxidation state: in a salt it's usually smaller, and in an alloy it also counts how the atoms share the space.", "Our own script averages the atoms' charges, and gives any maximum of the density on a bond between two like atoms of a non-metal or metalloid to those atoms.", "The values leave out spin–orbit coupling.", "The remaining notes are on the crystal's structure and ground state.", "Without spin–orbit coupling, a wide gap in r²SCAN+rVV10 of an oxide of Bi is typically within about 10% of the measured edge of absorption.", "With spin–orbit coupling a gap in r²SCAN+rVV10 is usually too narrow, so it needn't be nearer the real one than the gap without."], "caution": "The crystal's structure or ground state is in some doubt; see the notes after the results.", "values": {"mean_charges_e": {"Bi": 1.91, "Sb": 1.91, "O": -1.28}, "mean_basin_volumes_Å3": {"Bi": 18.7, "Sb": 18.6, "O": 13.6}}, "structure": {"cell": {"a": 6.346, "c": 13.432}, "sites": [["Bi", "6c", 0, 0, 0.1302], ["Sb", "6c", 0, 0, 0.3578], ["O", "18f", 0.0214, 0.2517, 0.7442]], "relaxed_in": "r²SCAN+rVV10", "starting_structure": "a calculated one from the Materials Project"}, "ground_state": {"method": "r²SCAN+rVV10", "program": "our DFT code", "energy_above_hull_meV_per_atom": 137, "magnetic_order": "none"}, "notes_on_the_results": {"notes": ["The remaining notes are on the crystal's structure and ground state.", "Another structure of this formula, one built by analogy with a form of SbAsO₃, in space group Pnnm, lies 47 meV per atom below the crystal."]}, "run_times": {"this_property": ["Our DFT code, r²SCAN+rVV10 single point with Bader charges (10 atoms, 7×7×7 k-mesh): 18 s on 4 vCPUs (Intel Xeon)."]}}